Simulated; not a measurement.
{"formula": "Rb5AtCl4", "space_group": "C2/m", "property": "refractive index and optical absorption", "method": {"name": "r²SCAN with spin–orbit coupling, by independent particles, with the shift that would give HSE06's gap without the coupling, and without excitons, local fields or phonons", "program": "dft", "known_error": "In our tests it missed 15 measured gaps of compounds of Tl, Pb or Bi by 0.4 eV on average, mostly too low, and eight refractive indices were 4% too high."}, "notes": ["Each transition is smeared by 0.1 eV, which limits how well an onset is placed.", "The onsets rest on HSE06's gap, which is too narrow in such halides, and leave out excitons, which lower a real edge and so take back part of that error. In our tests on five, that gap lay from 1.5 eV under the measured edge of absorption to 0.3 above it.", "The remaining notes are on the crystal's structure and ground state.", "Nearly all the compounds of At from which the hull is built are copies of like elements' compounds, so a missing competing phase is likelier than usual.", "Spin–orbit coupling, left out unless a result names it, is strong in At. In our r²SCAN tests it raised four astatides' formation energies by 0.2 eV per At atom, lowered KAtF₄'s by as much, and narrowed the astatides' gaps by up to 0.9 eV.", "The gap in r²SCAN+rVV10 is typically 20 to 30% too narrow, by our tests.", "With spin–orbit coupling a gap in r²SCAN+rVV10 is usually too narrow, so it needn't be nearer the real one than the gap without."], "structure": {"cell": {"a": 15.712, "b": 4.763, "c": 11.67, "beta": 119.31}, "sites": [["Rb", "2a", 0, 0, 0], ["Rb", "4i", 0.2064, 0, 0.8215], ["Rb", "4i", 0.3841, 0, 0.6135], ["At", "2c", 0, 0, 0.5], ["Cl", "4i", 0.2051, 0, 0.2886], ["Cl", "4i", 0.4066, 0, 0.1017]], "relaxed_in": "r²SCAN+rVV10", "starting_structure": "a guess, made by putting other elements into another crystal's structure, with its cell estimated from like compounds, by learned potentials and a fit to DFT's volumes"}, "values": {"refractive_index_at_long_wavelengths": 1.62, "electronic_permittivity": 2.63, "refractive_index_at_589_nm": 1.65, "birefringence_at_long_wavelengths": 0.006, "birefringence_at_589_nm": 0.008, "abbe_number": 31, "onset_of_direct_absorption_at_1_per_μm_eV": 4.09, "onset_above_band_gap_eV": 0.28, "onset_of_direct_absorption_at_10_per_μm_eV": 5.47, "direct_absorption_at_589_nm_per_μm": 0, "efficiency_of_an_ideal_solar_cell_0.5_μm_thick_by_direct_absorption_percent": 0.1}, "ground_state": {"method": "r²SCAN+rVV10", "program": "dft", "energy_above_hull_meV_per_atom": 25, "magnetic_order": "none"}, "notes_on_the_results": {"notes": ["Every transition is moved up by 0.43 eV, which without the coupling would make the least direct gap 4.40 eV, as in HSE06. The coupling narrows r²SCAN's least direct gap by 0.58 eV, to 3.38 eV, which the shift makes 3.81 eV. It narrows r²SCAN's band gap by 0.58 eV, and the same change turns the 4.40 eV in HSE06 into 3.81 eV.", "Some polarisation reaches 1 per μm at 3.89 eV, and at 4.29 eV all of them do, a spread of 0.40 eV. The first polarisation lies along b and the last at 17° from c, 90° apart. In between, the strongest absorption falls back to 1.9 per μm, at 4.28 eV.", "Up to 11 eV, the mean ε₂, smoothed by 0.1 eV, has peaks of 1.8 at 6.4 eV and 4.0 at 8.5 eV.", "Without the coupling, by the same functional and shift, absorption would reach 1 per μm at 4.90 eV, which is 0.50 eV above its band gap of 4.40 eV; the spread between polarisations would be 0.54 eV; the index at 589 nm would be 1.64; the Abbe number would be 34.8; a film's efficiency would be 0.0%."]}, "run_times": {"this_property": ["r²SCAN single point, 2 runs (10 atoms): 14 s (30 k-points) and 33 s (108 k-points) on 4 vCPUs (Intel Xeon).", "r²SCAN single point with band energies (10 atoms, 30 k-points, bands at 63 k-points): 13 s on 16 vCPUs (Intel Xeon).", "r²SCAN single point with band energies (10 atoms, 30 k-points, bands at 5 k-points): 16 s on 4 vCPUs (Intel Xeon).", "HSE06 single point with band energies (10 atoms, 24 k-points, bands at 4 k-points): 40 s on 16 vCPUs (Intel Xeon).", "r²SCAN+SOC single point with band energies (10 atoms, 30 k-points, with a search for the band edges over many further k-points): 3.9 min on 16 vCPUs (Intel Xeon).", "r²SCAN+SOC single point with independent-particle optics (10 atoms, 30 k-points, 810-point k-mesh for the optics, 130 empty bands): 38 min on 16 vCPUs (Intel Xeon).", "r²SCAN single point with independent-particle optics (10 atoms, 30 k-points, 810-point k-mesh for the optics, 65 empty bands): 47 s on 16 vCPUs (AMD EPYC).", "r²SCAN single point with independent-particle optics (10 atoms, 48 k-points, 65 empty bands, k·p interpolation between the k-points): 6.9 min on 4 vCPUs (Intel Xeon).", "Together these used 12 vCPU-hours."]}}